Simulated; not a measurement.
{"material": "amorphous Ge₃₀Si₁₀S₄₈.₆Se₁₁.₄", "family": "chalcogenide glasses", "design": {"Ge": 30, "As": 0, "Sb": 0, "Si": 10, "Ga": 0, "chalcogens": {"S": 81, "Se": 19}}, "nominal_atomic_percent": {"Ge": 30, "Si": 10, "S": 48.6, "Se": 11.4}, "method": "A learned potential (a NEP fitted to r²SCAN-D3) cooled 16 melts of about 400 atoms from 1400 K at 0.5 K/ps in LAMMPS. The melts were cooled under 0.1 GPa, which was then released. The densities and neighbours are the potential's, at 300 K, over the 16 that stayed amorphous. The mean coordination counts an atom's neighbours, which lie within 1.18 times the sum of the covalent radii. The neighbours are counted in the same way. The rest are means over small cells, which the potential quenched faster. r²SCAN-D3 in the DFT code relaxed the atoms without spin, in a cell whose volume the potential had set, and HSE06 was run on the result. A gap lies between a cell's highest filled and lowest empty levels at Γ. The gap without tail states leaves about four orbitals per hundred atoms out of each band. The formation energy is from the elements' crystals, with no correction. The quench is many orders of magnitude faster than any real melt's, and the glass has no hydrogen or pores, so a deposited film may be denser or lighter. This composition may crystallise or unmix when it is really melted. In tests r²SCAN-D3 lowered the potential's resting cells by 20 to 75 meV/atom, so the potential's structures are approximate.", "check_against_measurements": {"summary": "This method's density was compared with 44 bulk chalcogenide glasses. It was 5% low on average and 12% low at worst, and a change between any two was off by 4.4% (root mean square). Between like glasses of one series it did no better than keeping the volume of an atom constant. The error follows the composition, for a reason that is unchecked. Ge–As–Se glasses with at most 25% Ge and at least 60% Se were 6 to 10% too light and GeS₂ 12%, while selenides with 33 to 40% Ge were within 2%, glasses with Ga within about 3%, and tellurides 0 to 5% too light. The number density is the same quantity over the known mean mass, so it has the same errors. No deposited film was compared, and nor was any gap, formation energy or coordination number.", "properties": {"density": {"bar": "met", "least_change_taken_as_resolved": "13%"}, "number density": {"bar": "met", "least_change_taken_as_resolved": "13%"}}}, "density_g_per_cm3": {"mean": 3.041, "standard_error": 0.015}, "atoms_per_nm3": {"mean": 37.235, "standard_error": 0.182}, "mean_coordination": {"mean": 2.75, "standard_error": 0.006}, "formation_energy_ev_per_atom": {"mean": -0.34, "standard_error": 0.002}, "r2scan_gap_ev": {"mean": 1.128, "standard_error": 0.169}, "r2scan_gap_without_tail_states_ev": {"mean": 2.118, "standard_error": 0.057}, "hse06_gap_ev": {"mean": 1.572, "standard_error": 0.198}, "hse06_gap_without_tail_states_ev": {"mean": 2.661, "standard_error": 0.057}, "each_glass_density_g_per_cm3": [2.978, 3.009, 2.941, 3.048, 3.068, 3.01, 3.06, 2.986, 3.017, 2.944, 3.081, 3.064, 3.103, 3.107, 3.097, 3.141], "neighbours": {"Ge": {"Ge": {"number": 0.494, "distance_angstrom": 2.567}, "Si": {"number": 0.003, "distance_angstrom": 2.71}, "S": {"number": 2.263, "distance_angstrom": 2.323}, "Se": {"number": 0.733, "distance_angstrom": 2.46}}, "Si": {"Ge": {"number": 0.008, "distance_angstrom": 2.71}, "Si": {"number": 0.028, "distance_angstrom": 2.593}, "S": {"number": 3.623, "distance_angstrom": 2.132}, "Se": {"number": 0.377, "distance_angstrom": 2.294}}, "S": {"Ge": {"number": 1.396, "distance_angstrom": 2.323}, "Si": {"number": 0.745, "distance_angstrom": 2.132}}, "Se": {"Ge": {"number": 1.929, "distance_angstrom": 2.46}, "Si": {"number": 0.33, "distance_angstrom": 2.294}}}, "small_cells": {"asked": 6, "relaxed": 6, "with_hse06": 6, "whose_relaxation_ended_early": 0, "with_crystalline_order": 0}, "run_times": ["a learned potential's quench at 0.5 K/ps in LAMMPS, 4 melts to a run, 4 runs (399 to 401 atoms): 4,947 to 5,458 s each on 4 vCPUs (AMD EPYC, Intel Xeon).", "a learned potential's quench of 6 small cells in LAMMPS (80 atoms): 316 s on 4 vCPUs (AMD EPYC).", "r²SCAN-D3 relaxation, 6 runs (79 to 80 atoms): 81 to 216 s each on 16 vCPUs (AMD EPYC, Intel Xeon).", "r²SCAN-D3 single point, 6 runs (79 to 80 atoms): 7 to 24 s each on 16 vCPUs (AMD EPYC, Intel Xeon).", "HSE06 single point, 6 runs (79 to 80 atoms): 21 to 50 s each on 16 vCPUs (AMD EPYC, Intel Xeon)."]}